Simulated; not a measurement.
{"formula": "CsCu2H3", "space_group": "Cmcm", "property": "refractive index and optical absorption", "method": {"name": "r²SCAN by independent particles, moved to HSE06's gap, without excitons, local fields, phonons or spin–orbit coupling", "program": "dft", "known_error": "In our tests on 54 crystals with direct gaps over 1.2 eV, it missed the refractive index measured below the gap by 3% on average, while Abbe numbers were about a quarter too high, and absorption near the edge was often only half the measured."}, "notes": ["The onsets share the error of HSE06's gap. In our tests on 80 compounds of Cu or Ag, HSE06 missed the measured gap by 0.35 eV on average, and was usually too narrow.", "Coordinates of k are in the reciprocal axes of the conventional cell.", "The remaining notes are on the crystal's structure and ground state.", "The gap in r²SCAN is typically 20 to 30% too narrow, by our tests."], "structure": {"cell": {"a": 8.172, "b": 10.812, "c": 4.704}, "sites": [["Cs", "4c", 0, 0.1861, 0.25], ["Cu", "8e", 0.3496, 0, 0], ["H", "4c", 0, 0.5672, 0.25], ["H", "8g", 0.2434, 0.9255, 0.25]], "relaxed_in": "r²SCAN", "starting_structure": "a calculated one, made by putting other elements into a structure from the Materials Project or the Crystallography Open Database and relaxing it with the learned potential PET-OMat"}, "values": {"refractive_index_at_long_wavelengths": 2.1, "electronic_permittivity": 4.43, "refractive_index_at_589_nm": 2.3, "refractive_index_at_589_nm_by_polarisation": {"along a": 2.29, "along b": 1.99, "along c": 2.58}, "birefringence_at_long_wavelengths": 0.39, "birefringence_at_589_nm": 0.586, "abbe_number": null, "onset_of_direct_absorption_at_1_per_μm_eV": 2.65, "onset_above_band_gap_eV": 0.01, "onset_of_direct_absorption_at_10_per_μm_eV": 3.02, "direct_absorption_at_589_nm_per_μm": 0, "efficiency_of_an_ideal_solar_cell_0.5_μm_thick_by_direct_absorption_percent": 9.5}, "ground_state": {"method": "r²SCAN", "program": "dft", "energy_above_hull_meV_per_atom": 33, "magnetic_order": "none"}, "notes_on_the_results": {"notes": ["Every transition is moved up by 0.78 eV, which makes the least direct gap 2.64 eV, as in HSE06. That is also its band gap.", "The transition across r²SCAN's least direct gap, at the zone-boundary point k = (0, 1, 0.5), is allowed: its Kane energy 2|p|²/m is 1.79 eV, as a mean over polarisations (0.00 along a, 0.01 along b and 5.4 along c). Several states lie at each end, and the Kane energy is summed over those at one end.", "Some polarisation reaches 1 per μm at 2.64 eV, and at 2.97 eV all of them do, a spread of 0.32 eV. By axis, it is first reached at 2.96 eV along a, 2.97 eV along b and 2.64 eV along c.", "Up to 10 eV, the mean ε₂, smoothed by 0.1 eV, has peaks of 5.4 at 3.8 eV, 4.0 at 5.3 eV and 3.1 at 9.0 eV.", "The mean index rises by 0.2421 from 656 to 486 nm, for an Abbe number of 5.4, which doesn't count, since the crystal absorbs at or near those wavelengths.", "Sunlight (AM1.5G) offers 4.6 mA/cm² above the band gap of 2.64 eV, of which a film 500 nm thick on a mirror, with no reflection at its front, absorbs 4.4. With only the radiative loss of a perfect absorber with that gap, a film's efficiency would be 9.5%."]}, "run_times": {"this_property": ["HSE06 single point with band energies (12 atoms, 54 k-points, bands at 5 k-points): 13 s on 16 vCPUs (AMD EPYC).", "r²SCAN single point with independent-particle optics (12 atoms, 80 k-points, 20-point k-mesh for the optics, 93 bands, k·p interpolation between the k-points): 28 s on 4 vCPUs (Intel Xeon).", "r²SCAN single point with independent-particle optics (12 atoms, 80 k-points, 1 k-point for the optics, 19 empty bands): 10 s on 4 vCPUs (Intel Xeon).", "Together these used 6.0 vCPU-minutes."]}}